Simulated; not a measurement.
{"formula": "Rb2CO3", "space_group": "P2_1/c", "property": "relaxed structure and ground state", "method": {"name": "revPBE", "program": "dft", "in_general": "The crystal is relaxed with density functional theory in a plane-wave PAW code, using revPBE, a GGA functional, with spin. DFT starts from a learned potential's guess (PET-MAD or PET-OMat) where that lies near the starting structure, and from the starting structure too where the guess goes far. A few collinear magnetic orders are tried wherever a moment survives, and the relaxation keeps the starting symmetry unless such an order lowers it. All this is at 0 K, for perfectly ordered crystals, without zero-point energy, spin–orbit coupling, a Hubbard U or long-range dispersion forces."}, "structure": {"cell": {"a": 6.095, "b": 10.342, "c": 7.963, "beta": 92.4}, "sites": [["Rb", "4e", 0.2469, 0.2216, 0.4771], ["Rb", "4e", 0.2539, 0.5805, 0.3234], ["C", "4e", 0.249, 0.5859, 0.739], ["O", "4e", 0.0665, 0.6433, 0.7765], ["O", "4e", 0.2461, 0.0355, 0.1913], ["O", "4e", 0.4346, 0.6496, 0.746]], "relaxed_in": "revPBE", "starting_structure": "a measured one from the Crystallography Open Database", "before_relaxation": {"space_group": "P2_1/c", "cell": {"a": 5.875, "b": 10.129, "c": 7.307, "beta": 97.29}, "sites": [["Rb", "4e", 0.2386, 0.2344, 0.4765], ["Rb", "4e", 0.2568, 0.5824, 0.2965], ["C", "4e", 0.2623, 0.5824, 0.7557], ["O", "4e", 0.1015, 0.6343, 0.8344], ["O", "4e", 0.2449, 0.0373, 0.1994], ["O", "4e", 0.4406, 0.6501, 0.7333]]}}, "values": {"volume_Å3_per_atom": 20.89, "density_g_per_cm3": 3.06, "formation_energy_eV_per_atom": -1.64, "band_gap_eV": 3.17, "least_direct_gap_eV": 3.17, "magnetic_order": "none"}, "measured": ["Measured at an unlisted temperature: a = 5.875 Å, b = 10.129 Å, c = 7.307 Å and β = 97.29° (Chemistry - A European Journal 11, 1119, 2005; COD 1536449). The relaxed volume is 16.3% larger. In the measured cell, the relaxed fractional coordinates put the farthest atom 0.46 Å from its measured place. One Rb atom's nearest Rb in the measured crystal lies at 3.65 Å, and in the relaxed one those two lie 4.07 Å apart. Either the calculation or the measurement may be at fault, since published coordinates are often much less sure than the cell."], "notes_on_the_results": {"notes": ["Relaxed Rb₂CO₃: space group P2_1/c, 24 atoms in the primitive cell, 20.89 Å³ per atom, 3.06 g/cm³", "Neighbours: Rb1 has 6 O at 2.91 to 3.06 Å [RbO₆ octahedron, angles 79 to 113°]. Rb2 has 8 O (7 at 3.07 to 3.17 and 1 at 3.57 Å) and 4 C at 3.31 to 3.54 Å [1 more O at 3.88 Å]. C has 3 O at 1.31 Å and 1 Rb at 3.31 Å. O1 has 1 C at 1.31 Å and 4 Rb at 2.91 to 3.11 Å. O2 has 1 C at 1.31 Å and 5 Rb at 2.98 to 3.17 Å. O3 has 1 C at 1.31 Å and 5 Rb (4 at 2.97 to 3.11 and 1 at 3.57 Å). The shortest Rb–Rb distance is 3.91 Å.", "DFT ends in this structure both from the starting structure and from a learned potential's guess.", "Formation energy: −1.640 eV per atom, from bcc Rb (space group Im-3m), graphite (space group P6_3/mmc) and O₂ molecules.", "Magnetism: no moments survive from a start with parallel spins.", "Band gap (revPBE): 3.17 eV, direct, at Γ."]}, "run_times": {"this_calculation": ["revPBE single point, 3 runs (24 atoms): from 12 s (24 k-points, spin-polarised) to 17 s (72 k-points) on 4 vCPUs, summing to 41 s.", "revPBE relaxation, 2 runs (24 atoms, 24 k-points): 8 s (2 steps) and 23 s (8 steps) on 16 vCPUs (Intel Xeon).", "revPBE relaxation, 2 runs (24 atoms): 9 s (12 k-points, 2 steps) and 28 s (20 k-points, 7 steps) on 4 vCPUs (Intel Xeon).", "revPBE single point with band energies (24 atoms, 24 k-points, bands at 75 k-points): 8 s on 16 vCPUs (AMD EPYC).", "revPBE single point with band energies (24 atoms, 24 k-points, bands at 5 k-points): 15 s on 4 vCPUs (Intel Xeon).", "Together these used 17 vCPU-minutes."]}}